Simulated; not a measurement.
{"film": "amorphous GeSe", "guest": "Sn", "charge": "0", "method": "Plane-wave PAW DFT in our DFT code, at Γ, in fixed periodic cells with one added atom of the guest. Many starts were proposed by a learned potential, and r²SCAN found every structure here, with a cutoff of 330 eV, coarse grids and a held total spin. Energies are single points at those structures, with a free spin and the program's search for lower electronic states, in r²SCAN, r²SCAN+rVV10 and PBEsol at 570 eV, and in HSE06 and DD-PBE0 at 510 eV. (The cutoffs are smooth, and the program's warnings quote their upper ends, 10% higher.) Another method may prefer another site, spin or path than r²SCAN's. DD-PBE0 is PBE0 with 1/ε∞ of exact exchange, here 0.11. A full shell with a wide gap was tested for a magnetic state only in r²SCAN. There is no spin–orbit coupling, and no thermal or zero-point term. A cell's highest filled and lowest empty Kohn–Sham levels are given where they lie at the guest, shifted for its images, which can put them outside the gap.", "cells": "The film is modelled by 6 periodic cells, with no surface, which were chosen from 10 for a low energy and a wide gap. First a learned NEP potential quenched them from the melt at a median rate of about 0.5 K/ps under 0.3 GPa, and the learned PET-MAD-S 1.6 annealed those. r²SCAN, in an earlier build of our DFT code, then aged each by keeping whichever of over 100 local disturbances lowered it, and r²SCAN+rVV10 relaxed it to zero stress. This record uses 2 of them.", "check_against_measurements": "This film and charge haven't been checked. In the method's main check, which it missed, singly charged ions' barriers in SiO₂ and As₂Se₃ were about a quarter too low. Six looser comparisons were from 56% too low to 31% too high, and four disputed or doubtful measurements were missed by factors of 2 to 9.", "known_errors": "Cells' barriers scatter by a median 21% of their mean. A missed chain leaves a barrier too high, and a missed site too low. Searched twice as hard from another seed, 11 barriers under 2.8 eV moved by a mean of 7% (37% at worst). Higher ones are usually too high: 11 moved by a mean of 12% (39% at worst), mostly downwards. The RPA, at r²SCAN's structures, differed from 113 full shells' barriers by a mean of 4%, and VASP's r²SCAN from 14 barriers by 1%. In cells four times as large, 9 barriers at charge +1 moved by a mean of 1.4%, and 3 other saddles weren't found again. Real films have rarer and deeper traps, and other defects, than a few small cells do.", "film_alone": {"atoms_in_a_cell": {"Ge": 52, "Se": 52}, "density_g_per_cm3": 4.72, "r²SCAN_permittivity_at_Γ_as_a_median_of_three_cells": {"static": 15.19, "optical": 8.98}, "gap_at_Γ_eV": {"r²SCAN": 0.98, "r²SCAN+rVV10": 0.97, "PBEsol": 0.78, "HSE06": 1.33, "DD-PBE0": 1.3}}, "definitions": "A cell's barrier is the highest top on the lowest chain of hops found that takes the guest from its lowest site to a site at least 10 Å away, and counts from the lowest site. The search, in r²SCAN, pulled the guest from the low sites in many directions, ran elastic bands between some of them, converged the saddles that mattered, and relaxed to both sides of each. The other methods were run only at the first site and r²SCAN's one or two highest tops, so they can miss their own highest. It's that atom's own barrier, with no field and no other defect. The charge is the whole cell's, and the barrier has no correction for its images. The film's strain energy is that of its atoms as they stand, with the guest taken away, over the untouched film. Its lasting change compares the last site with the first, each emptied and relaxed. Two of the film's atoms count as bonded up to 0.33 Å over their covalent radii's sum, unless both are Si, Ge, B or P and they share two or more N, O or C neighbours. A bond is listed as broken or made only if their distance also changes by over 0.5 Å, and a metal's contacts with metals, Si or Ge aren't listed.", "this_charge's_mean_energy_over_the_stablest_at_mid-gap_eV": {"r²SCAN": 0.0, "HSE06": 0.0}, "mean_barrier_eV": {"r²SCAN": 1.05, "r²SCAN+rVV10": 1.05, "PBEsol": 0.91, "HSE06": 1.05, "DD-PBE0": 1.04}, "methods_spread_percent_of_r²SCAN's": 13, "methods_agree_on_the_cells'_order": false, "rates": {"about": "log₁₀ of the rate a second of such a move, from each method's mean barrier, with an assumed prefactor of 10¹³ a second, no field, and the film and the charge unchanged. An error of 0.2 eV is 1.5 powers of ten at 400 °C.", "100 °C": {"r²SCAN": -1.2, "r²SCAN+rVV10": -1.2, "PBEsol": 0.7, "HSE06": -1.2, "DD-PBE0": -1.0, "r²SCAN's_slowest_and_fastest_cells": [-2.1, -0.4]}, "400 °C": {"r²SCAN": 5.1, "r²SCAN+rVV10": 5.1, "PBEsol": 6.2, "HSE06": 5.1, "DD-PBE0": 5.2, "r²SCAN's_slowest_and_fastest_cells": [4.6, 5.6]}}, "by_cell": {"cell 1": {"search": "174 pulls and 7 bands met 110 sites and 19 converged saddles, in 10,222 force calls, of which the last 3,958 gained little or nothing.", "barrier_eV": {"r²SCAN": 0.99, "r²SCAN+rVV10": 0.99, "PBEsol": 0.96, "HSE06": 1.05, "DD-PBE0": 1.11, "r²SCAN in VASP 6.6.1": 0.99}, "r²SCAN": {"lowest_site": {"film's_bonds_changed": {"broken": {"Ge–Se": 3}, "made": {"Ge–Se": 3}}, "neighbours_Å": "Se 2.76, Se 2.82, Se 2.85", "guest's_Bader_charge_e": 0.93, "cell's_moment_μB": 0, "film's_strain_energy_eV": 1.38, "atoms_within_3.6_Å_of_the_guest_xyz": "Se 1.46 2.19 0.84; Se 2.03 -1.72 -0.95; Se -0.05 1.33 -2.52; Se -3.08 0.70 -0.71; Se 1.03 -1.08 3.06; Se -2.00 1.39 2.64"}, "highest_top": {"distance_from_the_lowest_site_Å": 10.3, "film's_bonds_changed_since_then": "none", "neighbours_Å": "Ge 2.75, Se 2.81, Ge 2.88, Se 3.11", "guest's_Bader_charge_e": 0.83, "cell's_moment_μB": 0, "film's_strain_energy_eV": 1.59, "atoms_within_3.6_Å_of_the_guest_xyz": "Ge 1.29 -2.41 -0.26; Se 0.72 1.69 -2.12; Ge 0.28 2.08 1.97; Se -0.23 -1.44 2.74; Se -3.09 -0.31 0.83; Ge -2.26 1.76 1.84; Se 3.44 0.75 -0.12"}, "hops": [{"top_eV": 0.41, "top_is": "the highest point of a pull or a band, as no saddle converged", "neighbours_at_the_top_Å": "Se 2.71, Se 2.83, Se 2.88", "next_site_eV": 0.16, "neighbours_there_Å": "Se 2.65, Se 2.93, Se 3.05, Se 3.15", "guest_moves_Å": 2.7, "film's_largest_move_Å": 2.0}, {"top_eV": 0.59, "neighbours_at_the_top_Å": "Se 2.81, Se 2.85, Se 3.00", "next_site_eV": 0.32, "neighbours_there_Å": "Se 2.96, Se 2.99, Se 3.02, Se 3.05, Se 3.07, Se 3.12", "guest_moves_Å": 2.1, "film's_largest_move_Å": 1.1}, {"top_eV": 0.71, "neighbours_at_the_top_Å": "Ge 2.74, Se 2.76, Se 2.77, Ge 3.14", "next_site_eV": 0.02, "neighbours_there_Å": "Se 2.75, Se 2.81, Se 2.88, Ge 2.89", "guest_moves_Å": 3.8, "film's_largest_move_Å": 0.7}, {"top_eV": 0.7, "top_is": "the highest point of a pull or a band, as no saddle converged", "neighbours_at_the_top_Å": "Se 2.72, Se 2.88, Se 2.96, Se 3.00", "next_site_eV": 0.09, "neighbours_there_Å": "Se 2.83, Se 2.86, Se 3.01, Se 3.03, Se 3.09", "guest_moves_Å": 3.9, "film's_largest_move_Å": 0.7, "lesser_sites_passed": 1}, {"top_eV": 0.99, "neighbours_at_the_top_Å": "Ge 2.75, Se 2.81, Ge 2.88, Se 3.11", "next_site_eV": 0.87, "neighbours_there_Å": "Se 2.71, Ge 2.76, Se 2.80, Ge 2.91", "guest_moves_Å": 3.8, "film's_largest_move_Å": 0.8, "lesser_sites_passed": 1}], "film's_bonds_changed_at_the_end": "none", "lasting_change_in_the_film_eV": -0.49}}, "cell 2": {"search": "175 pulls and 14 bands met 94 sites and 23 converged saddles, in 7,973 force calls, of which the last 3,999 gained little or nothing.", "barrier_eV": {"r²SCAN": 1.12, "r²SCAN+rVV10": 1.11, "PBEsol": 0.85, "HSE06": 1.04, "DD-PBE0": 0.97}, "r²SCAN": {"lowest_site": {"film's_bonds_changed": {"broken": {"Ge–Se": 1}}, "neighbours_Å": "Ge 2.72, Se 2.78, Se 2.86", "guest's_Bader_charge_e": 0.8, "cell's_moment_μB": 0, "film's_strain_energy_eV": 1.53, "atoms_within_3.6_Å_of_the_guest_xyz": "Ge -1.61 2.07 -0.72; Se 1.24 0.36 -2.46; Se 1.39 2.11 1.35; Se 1.92 -2.56 -1.01; Se -1.28 0.54 3.10; Se -2.08 -2.21 -1.53; Se 2.08 -1.49 2.53"}, "highest_top": {"distance_from_the_lowest_site_Å": 9.4, "film's_bonds_changed_since_then": {"broken": {"Ge–Se": 4}, "made": {"Ge–Se": 4, "Ge–Ge": 1}}, "neighbours_Å": "Se 2.61, Se 2.62, Ge 2.88, Se 3.01, Ge 3.08", "guest's_Bader_charge_e": 0.84, "cell's_moment_μB": 0, "film's_strain_energy_eV": 2.45, "atoms_within_3.6_Å_of_the_guest_xyz": "Se -1.69 -1.59 1.19; Se 2.07 -1.05 1.20; Ge 1.30 2.55 0.26; Se -1.93 0.73 -2.19; Ge 3.00 0.67 -0.24"}, "hops": [{"top_eV": 0.87, "neighbours_at_the_top_Å": "Se 2.59, Ge 2.63, Ge 2.88, Ge 3.06", "next_site_eV": 0.54, "neighbours_there_Å": "Se 2.54, Ge 2.66, Ge 2.66, Ge 2.77", "guest_moves_Å": 1.8, "film's_largest_move_Å": 1.0}, {"top_eV": 0.88, "neighbours_at_the_top_Å": "Se 2.58, Ge 2.66, Ge 2.81, Ge 2.85", "next_site_eV": 0.39, "neighbours_there_Å": "Ge 2.66, Se 2.66, Ge 2.75, Se 2.81", "guest_moves_Å": 1.2, "film's_largest_move_Å": 1.1}, {"top_eV": 0.96, "neighbours_at_the_top_Å": "Ge 2.66, Se 2.69, Ge 2.76, Se 2.87", "next_site_eV": 0.49, "neighbours_there_Å": "Ge 2.73, Ge 2.82, Se 2.88, Se 2.90", "guest_moves_Å": 4.1, "film's_largest_move_Å": 1.6, "lesser_sites_passed": 3}, {"top_eV": 0.81, "neighbours_at_the_top_Å": "Ge 2.76, Se 2.82, Se 2.97, Se 3.03", "next_site_eV": 0.38, "neighbours_there_Å": "Ge 2.75, Se 2.95, Se 2.96, Se 3.15", "guest_moves_Å": 1.5, "film's_largest_move_Å": 1.4, "lesser_sites_passed": 1}, {"top_eV": 0.61, "neighbours_at_the_top_Å": "Ge 2.69, Se 2.82, Se 3.07, Se 3.14", "next_site_eV": 0.01, "neighbours_there_Å": "Se 2.66, Ge 2.77, Se 2.85", "guest_moves_Å": 1.6, "film's_largest_move_Å": 1.0, "lesser_sites_passed": 1}, {"top_eV": 1.12, "neighbours_at_the_top_Å": "Se 2.61, Se 2.62, Ge 2.88, Se 3.01, Ge 3.08", "next_site_eV": 0.76, "neighbours_there_Å": "Se 2.61, Se 2.72, Se 2.88, Ge 2.94, Ge 3.04", "guest_moves_Å": 3.2, "film's_largest_move_Å": 0.7}], "film's_bonds_changed_at_the_end": {"broken": {"Ge–Se": 3}, "made": {"Ge–Se": 2, "Ge–Ge": 1}}, "lasting_change_in_the_film_eV": 1.1}}}, "doubts": ["Some of these results are doubtful; see the notes after them."], "notes_on_the_results": {"doubts": ["In cell 2 the guest leaves the film damaged, so a lower way probably exists, which may be a collective one."]}, "run_times": ["further relaxations at one charge, in r²SCAN at the searches' cutoff, in our DFT code, 2 runs (105 atoms): 135 to 153 s each on one H100.", "a stretch of the search for hops, in r²SCAN at the searches' cutoff, in our DFT code, 2 runs (105 atoms): 1,074 to 1,329 s each on one H100.", "bands that could complete a lower chain, in r²SCAN at the searches' cutoff, in our DFT code, 2 runs (105 atoms): 55 to 67 s each on one H100.", "single points in r²SCAN, with the search for lower states, in our DFT code, 8 runs (104 to 105 atoms): 355 to 4,303 s each on 8 vCPUs (AMD EPYC 9755).", "single points in r²SCAN, then r²SCAN+rVV10, then PBEsol, with the search for lower states, in our DFT code, 5 runs (105 atoms): 496 to 635 s each on 8 vCPUs (AMD EPYC 9755).", "single points in HSE06, then DD-PBE0, with the search for lower states, in our DFT code, 5 runs (105 atoms): 47 to 51 s each on one H100.", "relaxations of the film with the guest taken out, in r²SCAN at the searches' cutoff, in our DFT code, 2 runs (104 atoms): 645 to 924 s each on 4 vCPUs (AMD EPYC 9755)."]}